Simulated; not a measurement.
{"material": "amorphous SiO₂/largely crystalline HfO₂ with an oxide layer of La, at 3.6×10¹⁴ cations/cm²", "family": "thinner and thicker dipole layers between amorphous silica and largely crystalline hafnia", "design": {"dopant": "La", "codopant": null, "share": 50, "cations": 4}, "added_cations_1e14_per_cm2": {"La": 3.63}, "method": "Learned potentials made this structure. NEP89 quenched the two films, and PET-MAD relaxed them, and then, with every mass set to 25 u, melted the middle of the stack at 5000 K, held it at 3200 K for 4.5 ps, cooled it to 1400 K in 9 ps and then to 100 K, and relaxed it. r²SCAN at 500 eV (PAW, Γ point, dipole correction) then relaxed it for up to 12 steps, towards 0.12 eV/Å. Atoms tagged 0 stayed where the potentials put them, and those tagged 2 moved as one body. The undoped stacks' and crystalline oxides' values were calculated beforehand in the DFT code, with the same PAW files. A threshold shift is the vacuum step of a blank, which is the same stack with a layer of HfO₂, less this stack's. The blank's layer has as many cations as this one. What HSE06 adds to the blank is taken from a blank with eight. No cell was tested for whether bonds still join the silica to the hafnia.", "check_against_measurements": "At this dose the method failed its check. With La, Al and Y, mean shifts from the blank were 0.165 V off, where predicting no shift gives 0.166, though the three came out in the measured order. From the stack with no layer, which wasn't the check's zero, they were 0.05 V off. The measured values were interpolated or scaled from other doses, and the other elements and quantities are unchecked at this one. Measured with La alone, in other stacks: −55 mV for each 10¹⁴/cm² (Suarez-Segovia et al., IEEE Electron Device Letters), and −0.35 V from a cap of unknown dose (Sato et al., VLSI Symposium 2008).", "limits": "There is no silicon channel, gate metal or fixed charge, and the layer was put at the interface by hand. The potentials have no explicit long-range electrostatics. PET-MAD's energies favour large dipoles more than r²SCAN's do, so it probably exaggerates differences between layers. The slab's free faces can set its gap. The melt's height is fixed by an assumed volume for each oxide, which the added thickness mostly repeats.", "note": "This is one small glass. Its step scatters from glass to glass by 0.6 to 1.2 V, depending on the layer, so only the mean of many is a prediction. A state's shares are as the DFT code divides it among the atoms, and another division would give other shares.", "zero_of_the_shifts": "The blank only adds HfO₂ to HfO₂, which should shift nothing, yet its vacuum step lies 0.21 ± 0.05 V from that of the stack with no layer, for an unknown cause. So the zero of these shifts is unsure by about that much, and those from the blank were mostly more negative than the measured ones.", "threshold_shift_of_all_cells_V": {"mean": -0.358, "standard_error": 0.069, "cells": 128, "mean_from_the_stack_with_no_layer": -0.145}, "r2SCAN": {"vacuum_step_hafnia_less_silica_eV": -0.9, "slab_gap_eV": 3.768, "highest_filled_state_shares": {"O": 0.94, "Si": 0.03, "Hf": 0.02, "La": 0.01}, "lowest_empty_state_shares": {"O": 0.39, "Si": 0.01, "Hf": 0.33, "La": 0.27}, "threshold_shift_V": -0.348, "largest_force_left_eV_per_angstrom": 0.619, "dopants": {"La": {"effective_coordination_number": 4.87, "oxygen_bond_angstrom": 2.409, "share_of_its_oxygens_on_Si": 0.6, "share_of_its_oxygens_on_Hf": 0.5}}, "Si_O_Si_bridges": 43, "oxygens_on_one_Si": 10, "O_O_bonds": 0}, "structure_from_the_learned_potentials": {"cell_angstrom": [10.5, 10.5, 28.0], "elements": "O O O O O O O O O O Si O O Si O Si O Si Si Si O O Si O Si Si O O O O O O O O O Si Si Si Si O O O O Si Si Si Si O O O O O O Si O Si Si Si O Si Si O O O Si O O O O O O O Hf O O Hf O O O Hf Hf O Hf O Hf Hf Hf Hf O Hf O O Hf O O O Hf Hf Hf O O O O O O O O O O O O Hf Hf O Hf Hf O O O Hf O O Hf O O O O O Hf O O O O O O Hf O O Hf O O O O Hf O O La La O O O La O La", "tags": "0000001010011001100101110011100000010111111100110101001010111010101111111112112222111122112121221122222111122212112212111111212121221221221122221111111111", "positions_angstrom": [[5.554, 1.892, 6.222], [6.562, 4.452, 5.714], [10.26, 9.547, 7.659], [0.335, 1.472, 8.778], [4.855, 10.169, 7.586], [3.696, 0.195, 5.246], [9.602, 4.255, 11.76], [0.95, 10.071, 5.332], [4.311, 7.572, 14.256], [6.982, 8.707, 7.687], [5.445, 3.518, 6.516], [6.55, 6.124, 14.413], [3.693, 2.3, 12.429], [2.313, 3.588, 6.15], [0.058, 5.784, 7.925], [3.566, 6.881, 9.411], [1.303, 5.517, 12.332], [0.138, 5.9, 6.31], [1.889, 1.726, 8.382], [5.517, 6.843, 13.458], [4.656, 7.613, 8.491], [2.057, 7.01, 8.931], [9.667, 9.498, 15.283], [7.868, 3.732, 9.81], [2.177, 0.62, 5.706], [10.296, 10.442, 8.988], [7.272, 3.676, 12.617], [1.995, 0.302, 12.062], [8.657, 1.824, 11.518], [8.821, 9.131, 5.629], [3.919, 3.954, 6.058], [5.776, 3.847, 8.106], [0.394, 7.495, 5.96], [2.238, 0.575, 7.314], [6.264, 9.827, 5.446], [5.906, 9.276, 11.668], [7.304, 8.705, 6.074], [2.54, 1.797, 11.469], [0.764, 6.087, 9.312], [9.682, 6.91, 13.069], [8.847, 10.451, 9.706], [6.322, 5.668, 10.139], [4.09, 7.34, 10.9], [0.695, 4.248, 11.451], [7.601, 5.665, 6.156], [6.919, 4.729, 8.91], [8.638, 0.236, 11.296], [4.777, 9.949, 12.581], [7.612, 5.646, 7.778], [3.874, 5.288, 9.78], [9.173, 5.46, 5.709], [9.908, 10.05, 12.041], [2.057, 3.175, 7.697], [10.387, 9.056, 6.116], [0.893, 9.698, 9.942], [5.102, 0.3, 6.102], [4.918, 5.854, 10.944], [5.566, 8.991, 8.452], [1.04, 4.61, 9.918], [0.9, 9.71, 11.547], [8.241, 3.395, 11.385], [7.103, 7.134, 5.619], [6.233, 7.787, 12.302], [1.957, 2.213, 5.283], [0.401, 6.919, 12.096], [1.336, 4.87, 5.8], [5.786, 9.365, 10.022], [1.369, 8.288, 12.224], [1.276, 2.807, 11.792], [10.482, 6.891, 10.49], [2.698, 1.667, 9.826], [7.268, 10.194, 11.931], [4.943, 3.006, 17.303], [10.235, 1.848, 17.141], [9.485, 4.478, 17.402], [1.344, 7.227, 21.222], [6.474, 6.962, 17.145], [10.204, 7.176, 17.193], [8.344, 5.862, 22.698], [10.095, 4.562, 22.327], [4.847, 1.978, 21.225], [4.847, 5.859, 22.694], [10.248, 5.801, 18.634], [8.36, 1.735, 19.036], [8.397, 2.842, 17.129], [8.201, 8.21, 17.352], [6.593, 9.811, 22.324], [6.597, 4.566, 22.325], [6.789, 4.091, 17.516], [6.597, 0.31, 18.58], [6.593, 8.338, 20.932], [0.808, 9.047, 15.138], [1.344, 1.976, 21.226], [1.429, 7.013, 19.084], [1.343, 8.667, 22.747], [8.342, 0.609, 22.701], [4.811, 8.293, 17.384], [10.09, 0.449, 18.614], [10.092, 9.813, 22.325], [3.095, 3.088, 20.941], [10.095, 3.088, 20.939], [8.341, 8.668, 22.744], [4.848, 3.418, 22.751], [9.812, 9.72, 16.958], [4.76, 9.681, 18.833], [4.78, 7.01, 19.053], [4.759, 4.471, 18.886], [4.841, 0.609, 22.697], [10.095, 8.338, 20.935], [3.094, 8.339, 20.935], [5.071, 2.845, 15.248], [8.344, 7.226, 21.22], [3.088, 5.608, 18.521], [8.646, 8.214, 15.372], [4.844, 7.227, 21.22], [3.096, 4.562, 22.327], [1.37, 1.677, 19.112], [1.345, 5.858, 22.695], [6.51, 9.428, 17.017], [6.42, 5.664, 18.659], [8.316, 6.719, 19.016], [1.367, 4.491, 18.544], [1.389, 8.34, 17.133], [3.03, 7.075, 17.065], [8.345, 3.419, 22.751], [8.301, 9.641, 18.88], [10.092, 5.81, 20.739], [6.663, 1.573, 16.982], [8.345, 1.976, 21.227], [3.344, 4.32, 16.853], [1.344, 3.416, 22.754], [3.087, 0.56, 20.74], [1.4, 3.45, 15.214], [3.094, 5.811, 20.741], [10.09, 0.56, 20.742], [3.086, 0.419, 18.577], [4.844, 8.667, 22.748], [6.592, 0.561, 20.741], [1.472, 3.024, 17.098], [4.888, 1.709, 19.015], [1.341, 0.608, 22.699], [6.596, 5.81, 20.737], [6.597, 3.089, 20.938], [3.093, 9.814, 22.325], [3.273, 9.541, 16.635], [8.954, 0.251, 14.606], [3.378, 3.907, 14.227], [6.985, 1.616, 14.2], [1.374, 9.718, 18.559], [8.279, 3.107, 15.177], [4.881, 5.537, 12.528], [8.557, 5.317, 14.262], [3.096, 1.777, 17.107], [3.122, 9.467, 14.077]]}, "structure_after_r2SCAN": {"cell_angstrom": [10.5, 10.5, 28.0], "elements": "O O O O O O O O O O Si O O Si O Si O Si Si Si O O Si O Si Si O O O O O O O O O Si Si Si Si O O O O Si Si Si Si O O O O O O Si O Si Si Si O Si Si O O O Si O O O O O O O Hf O O Hf O O O Hf Hf O Hf O Hf Hf Hf Hf O Hf O O Hf O O O Hf Hf Hf O O O O O O O O O O O O Hf Hf O Hf Hf O O O Hf O O Hf O O O O O Hf O O O O O O Hf O O Hf O O O O Hf O O La La O O O La O La", "tags": "0000001010011001100101110011100000010111111100110101001010111010101111111112112222111122112121221122222111122212112212111111212121221221221122221111111111", "positions_angstrom": [[5.554, 1.892, 6.222], [6.562, 4.452, 5.714], [10.26, 9.547, 7.659], [0.335, 1.472, 8.778], [4.855, 10.169, 7.586], [3.696, 0.195, 5.246], [9.588, 4.249, 11.765], [0.95, 10.071, 5.332], [4.861, 7.736, 14.497], [6.982, 8.707, 7.687], [5.445, 3.518, 6.516], [7.04, 6.057, 14.184], [3.777, 2.308, 12.32], [2.313, 3.588, 6.15], [0.058, 5.784, 7.925], [3.63, 6.861, 9.478], [1.379, 5.488, 12.238], [0.138, 5.9, 6.31], [1.889, 1.726, 8.382], [5.911, 6.915, 13.525], [4.656, 7.613, 8.491], [2.131, 6.904, 8.954], [9.638, 9.636, 14.855], [7.999, 3.744, 9.645], [2.177, 0.62, 5.706], [10.296, 10.442, 8.988], [7.012, 3.391, 12.132], [2.07, 0.298, 11.981], [8.942, 1.838, 11.355], [8.821, 9.131, 5.629], [3.919, 3.954, 6.058], [5.776, 3.847, 8.106], [0.394, 7.495, 5.96], [2.238, 0.575, 7.314], [6.264, 9.827, 5.446], [6.032, 9.338, 11.629], [7.304, 8.705, 6.074], [2.595, 1.802, 11.411], [0.799, 6.027, 9.292], [9.904, 6.991, 13.06], [8.866, 10.373, 9.705], [6.406, 5.682, 10.17], [4.183, 7.413, 10.93], [0.675, 4.205, 11.425], [7.601, 5.665, 6.156], [6.919, 4.729, 8.91], [8.759, 0.252, 11.286], [4.906, 10.03, 12.53], [7.612, 5.646, 7.778], [3.957, 5.301, 9.951], [9.173, 5.46, 5.709], [10.005, 9.975, 11.993], [2.057, 3.175, 7.697], [10.387, 9.056, 6.116], [0.967, 9.707, 9.862], [5.102, 0.3, 6.102], [5.049, 5.944, 11.037], [5.566, 8.991, 8.452], [1.011, 4.534, 9.884], [0.991, 9.692, 11.456], [8.294, 3.339, 11.213], [7.103, 7.134, 5.619], [6.4, 7.866, 12.261], [1.957, 2.213, 5.283], [0.522, 6.92, 12.003], [1.336, 4.87, 5.8], [5.839, 9.391, 10.002], [1.539, 8.259, 12.047], [1.337, 2.802, 11.794], [10.517, 6.862, 10.443], [2.732, 1.671, 9.785], [7.342, 10.319, 11.892], [4.875, 3.067, 16.886], [10.165, 1.862, 16.674], [9.399, 4.485, 16.915], [1.273, 7.266, 20.721], [6.458, 6.972, 16.675], [10.164, 7.055, 16.541], [8.273, 5.9, 22.196], [10.023, 4.601, 21.825], [4.776, 2.017, 20.724], [4.776, 5.897, 22.193], [10.164, 5.835, 18.133], [8.291, 1.755, 18.562], [8.308, 2.806, 16.649], [8.113, 8.286, 16.864], [6.521, 9.85, 21.823], [6.526, 4.604, 21.824], [6.754, 4.077, 17.167], [6.497, 0.32, 18.09], [6.522, 8.377, 20.431], [0.766, 9.166, 14.688], [1.272, 2.015, 20.725], [1.305, 7.085, 18.566], [1.272, 8.706, 22.246], [8.271, 0.648, 22.2], [4.778, 8.256, 16.765], [10.039, 0.487, 18.148], [10.021, 9.851, 21.824], [3.024, 3.127, 20.439], [10.023, 3.127, 20.437], [8.27, 8.707, 22.243], [4.777, 3.457, 22.25], [9.846, 9.67, 16.564], [4.689, 9.71, 18.25], [4.699, 7.056, 18.512], [4.673, 4.537, 18.409], [4.77, 0.648, 22.195], [10.023, 8.377, 20.434], [3.023, 8.378, 20.433], [5.017, 3.029, 14.867], [8.273, 7.265, 20.718], [3.005, 5.674, 18.026], [8.576, 8.385, 14.918], [4.772, 7.266, 20.719], [3.024, 4.601, 21.826], [1.303, 1.739, 18.618], [1.274, 5.896, 22.194], [6.458, 9.455, 16.514], [6.355, 5.705, 18.189], [8.277, 6.778, 18.522], [1.283, 4.544, 18.11], [1.277, 8.393, 16.683], [2.911, 7.1, 16.537], [8.274, 3.458, 22.25], [8.22, 9.686, 18.386], [10.02, 5.848, 20.238], [6.556, 1.599, 16.508], [8.273, 2.014, 20.725], [3.242, 4.354, 16.414], [1.272, 3.455, 22.253], [3.016, 0.599, 20.239], [1.13, 3.766, 14.879], [3.023, 5.85, 20.239], [10.019, 0.599, 20.24], [3.031, 0.442, 18.065], [4.773, 8.705, 22.247], [6.52, 0.599, 20.239], [1.361, 3.079, 16.69], [4.801, 1.741, 18.54], [1.27, 0.647, 22.198], [6.525, 5.849, 20.236], [6.526, 3.128, 20.436], [3.022, 9.852, 21.824], [3.154, 9.576, 16.172], [8.934, 0.445, 14.316], [3.251, 4.034, 13.918], [6.765, 1.759, 13.778], [1.327, 9.763, 18.126], [8.217, 3.222, 14.757], [5.0, 5.718, 12.645], [9.158, 5.447, 14.578], [3.003, 1.823, 16.592], [3.166, 9.379, 13.823]]}, "run_times": ["melt and quench of 2 cells with the learned potential PET-MAD, 64 runs (154 atoms): 1,943 to 4,357 s each on 4 vCPUs (AMD EPYC, Intel Xeon).", "r²SCAN relaxation, 128 runs (154 atoms): 103 to 865 s each on 16 vCPUs (AMD EPYC, Intel Xeon).", "HSE06 single point, 4 runs (154 atoms): 361 to 417 s each on 16 vCPUs (AMD EPYC)."]}